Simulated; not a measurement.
{"formula": "Hf3Cu4Sn4", "space_group": "I-42m", "property": "Bader charges", "method": {"name": "r²SCAN, with Bader's analysis of the density", "program": "our DFT code", "known_error": "In our tests on over 100 crystals, our DFT code's and VASP's mean charges of an element differed by 0.01 e in the median, and by about 0.3 e at most, in perchlorates, where our DFT code's match a calculation with all the electrons."}, "notes": ["Sites are numbered by element in the order of the structure's list, and are given only where an element's atoms differ by 0.05 e or more.", "A Bader charge is not an oxidation state: in a salt it's usually smaller, and in an alloy it also counts how the atoms share the space.", "Our own script averages the atoms' charges, and gives any maximum of the density on a bond between two like atoms of a non-metal or metalloid to those atoms.", "Electrons between the atoms, as in an electride, count as an atom's unless the density has a maximum there.", "The values leave out spin–orbit coupling.", "The remaining notes are on the crystal's structure and ground state.", "r²SCAN puts grey tin, the reference for Sn, about 0.1 eV per atom too far below white tin, the metal (against the real difference in Mehl et al., arXiv:2010.07168). So a metal's formation energy can be about 0.1 eV too high for each Sn atom, as our fit to measured intermetallics also finds, with a wide scatter. That changes its energy above the hull only where elemental Sn is a competing phase."], "caution": "The crystal's structure or ground state is in some doubt; see the notes after the results.", "values": {"mean_charges_e": {"Hf": 1.56, "Cu": -0.85, "Sn": -0.32}, "charges_of_unlike_sites_e": {"Sn1": -0.3, "Sn2": -0.35}, "mean_basin_volumes_Å3": {"Hf": 15.6, "Cu": 18.3, "Sn": 27.1}}, "structure": {"cell": {"a": 6.121, "c": 12.21}, "sites": [["Hf", "2a", 0, 0, 0], ["Hf", "4d", 0, 0.5, 0.25], ["Cu", "8i", 0.2455, 0.2455, 0.1256], ["Sn", "4c", 0, 0.5, 0], ["Sn", "4e", 0, 0, 0.2598]], "relaxed_in": "r²SCAN", "starting_structure": "a calculated one from the Open Quantum Materials Database"}, "ground_state": {"method": "r²SCAN", "program": "our DFT code", "energy_above_hull_meV_per_atom": 4, "magnetic_order": "none"}, "notes_on_the_results": {"notes": ["The remaining notes are on the crystal's structure and ground state.", "The ground state's bands, in r²SCAN, touch or overlap only slightly, and that functional can close a real gap."]}, "run_times": {"this_property": ["Our DFT code, r²SCAN single point with Bader charges (11 atoms, 392 k-points): 40 s on 4 vCPUs (AMD EPYC)."]}}